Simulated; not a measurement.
{"formula": "CrTiVO6", "space_group": "P4_2nm", "property": "electronic permittivity and Born charges", "method": {"name": "HSE06 perturbation theory, with the ions held, on the structure from r²SCAN+U (U = 1 eV on Cr, 1.4 eV on Ti and 1 eV on V), in its magnetic order", "program": "dft", "known_error": "In our tests of HSE06 on 15 magnetic insulators, beside four in which it gave no value or didn't finish, the electronic permittivity was typically 6% from the measured one, and no crystal's mean error was much over 10%, except in two compounds of Eu, whose values were 20 and 51% too high."}, "notes": ["The indices and the reflectance, at normal incidence, hold well below the gap and above the vibrations, and the polarisability is by Clausius and Mossotti's relation. A single permittivity is a mean over directions, and the single index and the reflectance follow from the mean electronic permittivity. The principal indices are listed lowest first, and the birefringence is their spread.", "Tensors have x along a and y in the plane of a and b, and a Born tensor is that of the atom at its site's listed position, with a row for each direction of the field. An element's sites are numbered in the structure's order.", "The remaining notes are on the crystal's structure and ground state.", "In our tests on oxides, the gap in r²SCAN with a U missed measured ones by 0.5 eV on average, and was about as often too wide as too narrow.", "r²SCAN+U can choose the wrong magnetic order, or give one to a crystal that really has none."], "caution": "Some of these results are doubtful; see the notes after them.", "values": {"electronic_permittivity": 7.39, "refractive_index": 2.72, "principal_refractive_indices": [2.654, 2.654, 2.843], "birefringence": 0.19, "reflectance_below_the_gap": 0.214, "electronic_polarisability_Å3_per_formula_unit": 14.6, "electronic_permittivity_tensor": [[7.04, 0, 0], [0, 7.04, 0], [0, 0, 8.09]], "born_charges_e": [{"site": "Cr", "mean": 3.51, "tensor": [[3.16, -0.71, 0], [-0.71, 3.16, 0], [0, 0, 4.22]]}, {"site": "Ti", "mean": 6.61, "tensor": [[6.23, -1.15, 0], [-1.15, 6.23, 0], [0, 0, 7.37]]}, {"site": "V", "mean": 8.09, "tensor": [[7.69, -0.78, 0], [-0.78, 7.69, 0], [0, 0, 8.89]]}, {"site": "O1", "mean": -2.91, "tensor": [[-2.36, -1.14, 0.73], [-1.14, -2.36, 0.73], [0.35, 0.35, -4.02]]}, {"site": "O2", "mean": -3.15, "tensor": [[-2.97, -1.78, -0.73], [-1.78, -2.97, -0.73], [-0.56, -0.56, -3.5]]}, {"site": "O3", "mean": -3.05, "tensor": [[-3.21, -2.01, 0.7], [-2.01, -3.21, 0.7], [0.35, 0.35, -2.72]]}]}, "structure": {"cell": {"a": 4.545, "c": 8.716}, "sites": [["Cr", "2a", 0, 0, 0], ["Ti", "2a", 0, 0, 0.3275], ["V", "2a", 0, 0, 0.6636], ["O", "4c", 0.1932, 0.1932, 0.511], ["O", "4c", 0.1927, 0.1927, 0.8279], ["O", "4c", 0.2019, 0.2019, 0.1706]], "relaxed_in": "r²SCAN+U (U = 1 eV on Cr, 1.4 eV on Ti and 1 eV on V)", "starting_structure": "a calculated one from the Alexandria database"}, "ground_state": {"method": "r²SCAN+U", "program": "dft", "energy_above_hull_meV_per_atom": 52, "magnetic_order": "ferromagnetic"}, "notes_on_the_results": {"notes": ["Where the gap without exact exchange is narrow or closed, as it is here, HSE06's electronic permittivity can be far off.", "The structure's stability wasn't tested in HSE06. In r²SCAN+U a vibration at Γ is imaginary, at 149i cm⁻¹."]}, "run_times": {"this_property": ["HSE06 single point (18 atoms, 75 k-points, spin-polarised): 72 s on 16 vCPUs (Intel Xeon).", "HSE06 DFPT permittivity and Born charges with their ground state (18 atoms, 75 k-points, further k-points of its own for the field's response, spin-polarised): 9.9 min on 32 vCPUs (Intel Xeon).", "Together these used 5.6 vCPU-hours."]}}